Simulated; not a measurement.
{"formula": "KAl(BH4)4", "space_group": "Fddd", "property": "Seebeck coefficient against doping and temperature", "of": {"carriers": "electrons"}, "method": {"name": "Boltzmann equation at a constant relaxation time, on r²SCAN's bands with spin–orbit coupling", "program": "The DFT code and BoltzTraP2 26.3.1", "known_error": "In our only tests with gaps over 1 eV in r²SCAN, on three oxides and TiCoSb, whose gaps reach 2.2 eV, it fell short of all 14 measured coefficients, typically by a third."}, "notes": ["BoltzTraP2 interpolated the bands from 119 k-points that symmetry leaves distinct, and misses further points near the edges by about 4 meV.", "Each mass is that of one parabolic band with as many electrons and the same conductivity or Seebeck coefficient.", "The values without an axis are for grains of all orientations side by side.", "While one sign of carrier conducts, the coefficient depends on how the relaxation time changes with energy, and not on its length. The second set of values has scattering in proportion to the density of states, which in doped crystals missed measurements by more, nearly always falling short, and sometimes had the wrong sign.", "The highest power factor is sought among the dopings of 10¹⁷ to 10²¹ per cm³ that give the coefficient the carriers' own sign, and leave the Fermi level within 0.5 eV of the gap.", "Doping only moves the Fermi level in the static crystal's bands, which is crude at 10²¹ per cm³. Phonon drag and polarons are left out, and whether the crystal can be so doped or so heated isn't calculated.", "The remaining notes are on the crystal's structure and ground state.", "The gap in r²SCAN is typically 20 to 30% too narrow, by our tests."], "structure": {"origin_choice": 2, "cell": {"a": 9.733, "b": 12.135, "c": 14.653}, "sites": [["K", "8a", 0.125, 0.125, 0.125], ["Al", "8b", 0.125, 0.125, 0.625], ["B", "32h", 0.0233, 0.3074, 0.9774], ["H", "32h", 0.0149, 0.0469, 0.8049], ["H", "32h", 0.013, 0.3437, 0.7914], ["H", "32h", 0.0535, 0.0003, 0.6787], ["H", "32h", 0.1116, 0.279, 0.2909]], "relaxed_in": "r²SCAN", "starting_structure": "a calculated one from the Materials Project"}, "values": {"net_doping_per_cm3": [1e+18, 1e+19, 1e+20, 1e+21], "seebeck_coefficient_microvolt_per_K": {"300 K": [-625, -427, -236, -85], "600 K": [-714, -516, -320, -136], "900 K": [-756, -558, -360, -166]}, "seebeck_coefficient_with_scattering_by_density_of_states_microvolt_per_K": {"300 K": [-566, -369, -181, -48], "600 K": [-660, -462, -268, -102], "900 K": [-715, -516, -320, -138]}, "seebeck_coefficient_by_axis_microvolt_per_K": {"a": {"300 K": [-622, -424, -232, -82], "600 K": [-711, -513, -316, -135], "900 K": [-755, -556, -359, -167]}, "b": {"300 K": [-642, -445, -253, -91], "600 K": [-720, -522, -324, -129], "900 K": [-750, -552, -353, -153]}, "c": {"300 K": [-622, -424, -232, -86], "600 K": [-715, -517, -320, -139], "900 K": [-758, -560, -362, -170]}}, "conductivity_over_relaxation_time_1e18_per_ohm_m_s": {"300 K": [0.02, 0.2, 2.0, 18], "600 K": [0.018, 0.18, 1.8, 16], "900 K": [0.016, 0.16, 1.6, 14]}, "conductivity_over_relaxation_time_by_axis_1e18_per_ohm_m_s": {"a": {"300 K": [0.02, 0.2, 2.0, 17], "600 K": [0.017, 0.17, 1.7, 15], "900 K": [0.015, 0.15, 1.5, 14]}, "b": {"300 K": [0.0093, 0.093, 0.95, 10], "600 K": [0.0092, 0.092, 0.92, 8.7], "900 K": [0.0081, 0.081, 0.81, 7.4]}, "c": {"300 K": [0.031, 0.31, 3.0, 26], "600 K": [0.027, 0.27, 2.7, 24], "900 K": [0.024, 0.24, 2.4, 22]}}, "fermi_level_above_the_conduction_band_bottom_eV": {"300 K": [-0.12, -0.06, 0.0, 0.12], "600 K": [-0.3, -0.18, -0.06, 0.1], "900 K": [-0.51, -0.33, -0.15, 0.06]}, "conductivity_mass_in_electron_masses": {"300 K": [1.4, 1.4, 1.4, 1.6], "600 K": [1.6, 1.6, 1.6, 1.8], "900 K": [1.8, 1.8, 1.8, 2.0]}, "seebeck_mass_in_electron_masses": {"300 K": [2.8, 2.8, 2.8, 3.0], "600 K": [2.8, 2.8, 2.8, 2.7], "900 K": [2.5, 2.5, 2.5, 2.4]}, "highest_power_factor_over_relaxation_time_1e10_W_per_m_K2_s": {"300 K": 14, "600 K": 31, "900 K": 40}, "doping_at_that_power_factor_per_cm3": {"300 K": 4e+20, "600 K": 7e+20, "900 K": 9e+20}, "seebeck_coefficient_at_that_power_factor_microvolt_per_K": {"300 K": -129, "600 K": -165, "900 K": -179}, "gap_of_these_bands_eV": 7.1}, "ground_state": {"method": "r²SCAN", "program": "dft", "energy_above_hull_meV_per_atom": 0, "magnetic_order": "none"}, "notes_on_the_results": {"notes": ["The bands have a gap of 7.10 eV, against a gap of 7.10 eV without spin–orbit coupling.", "Within 0.3 eV of their bottom, the conduction bands have minima at the zone-boundary point k = (0, 1, 0) (one valley, shared by 2 bands). Here k is in the reciprocal axes of the conventional cell. Valleys with a barrier of under 15 meV between them count as one."]}, "run_times": {"this_property": ["r²SCAN+SOC single point with band energies, 3 runs (44 atoms, 3×3×3 k-mesh): from 14 s (bands at 24 k-points) to 65 s (bands at 124 k-points) on 16 vCPUs, summing to 97 s.", "BoltzTraP2, band interpolation and Boltzmann transport (44 atoms, 21 bands, 119 irreducible k-points): 6 s on 4 vCPUs (AMD EPYC).", "BoltzTraP2, band interpolation and search for valleys (44 atoms, 21 bands, 119 irreducible k-points): 2 s on 4 vCPUs (AMD EPYC).", "Together these used 26 vCPU-minutes."]}}